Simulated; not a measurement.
{"formula": "BaSr2Au8Sn3", "space_group": "C2/m", "property": "Mössbauer parameters", "of": {"nucleus": "197Au"}, "method": {"name": "r²SCAN", "program": "dft", "known_error": "Those of linear gold(I) were 11 to 38% too small, and those of square-planar gold(III) up to 1.9 mm/s off, most of all where the measured one is near zero."}, "notes": ["Spin–orbit coupling is left out, which can move the gradients at and beside Au and Sn. In our tests it moved some heavy elements' by next to nothing, and Bi's in Bi₂Se₃ by over half.", "The line was fitted to shifts from −1.47 to +2.45 mm/s, so one outside that range may be further off."], "values": {"sites": {"Au1": {"isomer_shift_mm_per_s": null, "quadrupole_splitting_mm_per_s": 2.9, "Vzz_1e21_V_per_m2": 26.9, "asymmetry": 0.3, "Vzz_axis": "at 75° to its shortest bond (to Au)"}, "Au2": {"isomer_shift_mm_per_s": null, "quadrupole_splitting_mm_per_s": 1.25, "Vzz_1e21_V_per_m2": 10.8, "asymmetry": 0.76, "Vzz_axis": "at 73° to its shortest bond (to Sn)"}, "Au3": {"isomer_shift_mm_per_s": null, "quadrupole_splitting_mm_per_s": 2.84, "Vzz_1e21_V_per_m2": 26.2, "asymmetry": 0.36, "Vzz_axis": "at 77° to its shortest bond (to Sn)"}, "Au4": {"isomer_shift_mm_per_s": null, "quadrupole_splitting_mm_per_s": 1.36, "Vzz_1e21_V_per_m2": 12.6, "asymmetry": 0.31, "Vzz_axis": "at 52° to its shortest bond (to Sn)"}}}, "structure": {"cell": {"a": 17.495, "b": 4.671, "c": 9.784, "beta": 122.92}, "sites": [["Ba", "2a", 0, 0, 0], ["Sr", "4i", 0.3002, 0, 0.3411], ["Au", "4i", 0.1215, 0, 0.3949], ["Au", "4i", 0.1373, 0, 0.8376], ["Au", "4i", 0.3497, 0, 0.7273], ["Au", "4i", 0.4912, 0, 0.3031], ["Sn", "2c", 0, 0, 0.5], ["Sn", "4i", 0.3259, 0, 0.9821]], "relaxed_in": "r²SCAN", "starting_structure": "a calculated one, made by putting other elements into a structure from the Materials Project or the Crystallography Open Database and relaxing it with the learned potential PET-OMat"}, "ground_state": {"method": "r²SCAN", "program": "dft", "energy_above_hull_meV_per_atom": 19, "magnetic_order": "none"}, "notes_on_the_results": {"notes": ["The parameters are for atoms at rest. Velocities are for the γ ray of 77.3 keV. The splitting has the sign of eQVzz, for the ground level's tabulated quadrupole moment Q of +547 mb (Stone, IAEA, INDC(NDS)-0833, 2021). A site's number counts its element's sites in the structure's order.", "At Au1 the isomer shift comes out as +4.37 mm/s.", "At Au2 the isomer shift comes out as +3.23 mm/s.", "At Au3 the isomer shift comes out as +4.09 mm/s.", "At Au4 the isomer shift comes out as +1.53 mm/s.", "By Löwdin's projections in the DFT code, Au1's d orbitals hold 9.71 electrons, and dxy + dx²−y² − (dxz + dyz)/2 − dz² is −0.03, with z along the axis of Vzz; Au3's d orbitals hold 9.70 electrons, and dxy + dx²−y² − (dxz + dyz)/2 − dz² is −0.03, with z along the axis of Vzz; Au4's d orbitals hold 9.72 electrons, and dxy + dx²−y² − (dxz + dyz)/2 − dz² is 0.00, with z along the axis of Vzz. These counts move charge from anions to cations, so they compare only between sites with like neighbours, and to about 0.03 electron. A positive imbalance makes Vzz more positive, but uneven p orbitals, which aren't counted, often outweigh it.", "The isomer shift is against a source in Pt, from the density at the nucleus by a straight line that is fitted to the measured shifts of 12 sites. It misses those by nearly a fifth of their range, so the shift isn't given as a value."]}, "run_times": {"this_property": ["r²SCAN single point with electric field gradients (14 atoms, 675 k-points): 28 s on 16 vCPUs (AMD EPYC).", "r²SCAN single point with electric field gradients on a coarser k-mesh as a check (14 atoms, 288 k-points): 3.8 min on 4 vCPUs (Intel Xeon).", "r²SCAN single point (14 atoms, 288 k-points): 54 s on 16 vCPUs (Intel Xeon).", "Together these used 37 vCPU-minutes."]}}